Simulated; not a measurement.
{"formula": "Sr2MnAlO5", "space_group": "Ima2", "property": "lattice thermal conductivity", "of": {"temperature_K": 600}, "method": {"name": "the phonons' Boltzmann equation with three-phonon, four-phonon and isotope scattering but none by spins, and wave-like tunnelling between branches, on forces from r²SCAN+U", "program": "The DFT code, phono3py 4.13 and FourPhonon 1.3, with our own scripts for the force constants", "known_error": "In our test of r²SCAN near 300 K on 7 crystals with such strongly damped phonons, it was typically a factor of 1.4 from the measured value, and mostly too low. None of those was a metal or a magnet, or held hydrogen."}, "notes": ["The crystal is taken as perfectly ordered, and any mixing of its elements on one kind of site, as in a solid solution, would usually lower the conductivity, and greatly if their masses differ widely.", "The conductivity is a mean over directions, for the perfect lattice as it is at 0 K, whether or not that survives to this temperature.", "The force constants were fitted to the forces in 78 randomly displaced supercells, with Born charges found by perturbation theory with PBEsol+U, on the crystal as relaxed in that, with a U of 3.9 eV on Mn.", "The forces are those of the antiferromagnetic state that was calculated, at 0 K. Heat that the spins carry is left out, and so is their scattering of phonons. That scattering would lower the lattice's part, above all where the spins are disordered. In our test at 300 K, MnF₂, MnO and MnTe, and NiO and Fe₂O₃ with a U, came out at 0.7 to 1.4 times their measured conductivities, but Cr₂O₃ at 3.4 times.", "The strongest bonds set the cubic forces' share, which says little of a loosely held atom.", "The carriers' medians are weighted by the heat that each mode carries, and that of the free path needn't be the product of the other two. These medians follow whichever modes still carry the heat, so more scattering can raise them.", "Branches are counted from the lowest at each wavevector.", "The phonons' mesh has 378 wavevectors, and a listed mode's share of the heat is that of all its equivalent wavevectors together. The modes nearest Γ also stand for the longer waves that the mesh misses, so their shares, and those of the lowest frequencies, depend on the mesh. The four-phonon rates are sampled at random, so the lifetime and share of a mode that is scattered mostly that way can be far off.", "Tunnelling between branches is in the conductivity, and is left out of the shares of the heat and of the medians.", "The heat capacity and the diffusivity too are the vibrations' alone.", "Wavevectors q are in the reciprocal axes of the conventional cell.", "The remaining notes are on the crystal's structure and ground state.", "In our tests on oxides, the gap in r²SCAN with a U missed measured ones by 0.5 eV on average, and was about as often too wide as too narrow.", "r²SCAN+U can choose the wrong magnetic order, or give one to a crystal that really has none."], "caution": "Some of these results are doubtful; see the notes after them.", "values": {"conductivity_W_per_m_K": 1.8, "conductivity_by_axis_W_per_m_K": {"a": 1.3, "b": 1.8, "c": 2.4}, "isotopically_pure_conductivity_W_per_m_K": 1.8, "conductivity_in_100_nm_grains_W_per_m_K": 1.7, "conductivity_by_axis_within_one_100_nm_grain_W_per_m_K": {"a": 1.2, "b": 1.7, "c": 2.2}, "frequency_below_which_heat_is_carried_in_100_nm_grains_cm-1": {"50%": 116, "90%": 528}, "percent_of_heat_by_the_lowest_three_branches_in_100_nm_grains": 46, "lattice_thermal_diffusivity_mm2_per_s": 0.63, "isochoric_heat_capacity_MJ_per_m3_K": 2.94, "heat_carriers": {"median_free_path_nm": 1.7, "median_speed_km_per_s": 3.1, "median_lifetime_ps": 0.81, "percent_of_heat_capacity_that_carries_half_the_heat": 1.5}, "frequency_below_which_heat_is_carried_cm-1": {"50%": 82, "90%": 512}, "percent_of_heat_by_frequency_cm-1": {"0 to 100": 53, "100 to 200": 9, "200 to 300": 10, "300 to 400": 9, "400 to 500": 7, "500 to 600": 5, "600 to 700": 3, "over 700": 3}, "percent_of_heat_by_branch": {"1": 8, "2": 28, "3": 16, "4": 2, "5": 1, "6": 1, "7 to 54": 44}, "modes_that_carry_the_most_heat": [{"branch": 2, "at": "q = (0, 0, 1/9)", "equivalent_wavevectors": 2, "frequency_cm-1": 26, "speed_km_per_s": 3.7, "lifetime_ps": 25, "percent_of_heat": 4.6}, {"branch": 3, "at": "q = (0, 1/7, 0)", "equivalent_wavevectors": 2, "frequency_cm-1": 56, "speed_km_per_s": 5.9, "lifetime_ps": 5.2, "percent_of_heat": 3.4}, {"branch": 3, "at": "q = (0, 0, 1/9)", "equivalent_wavevectors": 2, "frequency_cm-1": 48, "speed_km_per_s": 6.8, "lifetime_ps": 5.4, "percent_of_heat": 3.4}, {"branch": 2, "at": "q = (1/3, 0, 0)", "equivalent_wavevectors": 2, "frequency_cm-1": 27, "speed_km_per_s": 3.8, "lifetime_ps": 16, "percent_of_heat": 3.2}, {"branch": 2, "at": "q = (1/3, 1/7, 0)", "equivalent_wavevectors": 4, "frequency_cm-1": 42, "speed_km_per_s": 3.6, "lifetime_ps": 8.1, "percent_of_heat": 2.8}, {"branch": 2, "at": "q = (0, 1/7, 1/9)", "equivalent_wavevectors": 4, "frequency_cm-1": 43, "speed_km_per_s": 3.6, "lifetime_ps": 7.2, "percent_of_heat": 2.7}, {"branch": 2, "at": "q = (1/3, 1/7, 1/9)", "equivalent_wavevectors": 8, "frequency_cm-1": 51, "speed_km_per_s": 3.5, "lifetime_ps": 4.4, "percent_of_heat": 2.6}, {"branch": 1, "at": "q = (0, 1/7, 0)", "equivalent_wavevectors": 2, "frequency_cm-1": 33, "speed_km_per_s": 3.7, "lifetime_ps": 9.7, "percent_of_heat": 2.4}], "heat_capacity_weighted_anharmonic_linewidth_percent_of_frequency": 7.5, "cubic_forces_at_classical_thermal_displacements_percent_of_harmonic": 22, "four_phonon_percent_of_heat_carrying_phonons_scattering": 23, "tunnelling_percent_of_conductivity": 39}, "structure": {"cell": {"a": 15.853, "b": 5.549, "c": 5.356}, "sites": [["Sr", "8c", 0.1144, 0.0157, 0], ["Mn", "4a", 0, 0, 0.4969], ["Al", "4b", 0.25, 0.5732, 0.0316], ["O", "4b", 0.25, 0.657, 0.3524], ["O", "8c", 0.0065, 0.7481, 0.248], ["O", "8c", 0.15, 0.0531, 0.4809]], "relaxed_in": "r²SCAN+U (U = 1.7 eV on Mn)", "starting_structure": "a guess, made by putting other elements into another crystal's structure, and relaxing or resizing it with learned potentials"}, "ground_state": {"method": "r²SCAN+U", "program": "dft", "energy_above_hull_meV_per_atom": 3, "magnetic_order": "antiferromagnetic"}, "notes_on_the_results": {"notes": ["The conductivity would be 28% higher without four-phonon scattering, and 1% lower in the relaxation-time approximation.", "Our own correction for the longest sound waves, which phono3py's mesh samples poorly, gives 9% of the conductivity.", "The grains' walls are taken to scatter every phonon. The conductivity in grains includes 0.72 W/(m K) of tunnelling, which was calculated again with the walls' scattering added to the modes' widths. The values by axis within one grain include tunnelling.", "Tunnelling isn't calculated again for the mean values without four-phonon scattering and with one isotope of each element, but is held at 0.72 W/(m K).", "By the fitted force constants, the lowest optical mode at Γ is 114 cm⁻¹, moving the atoms mostly along c, with 97% of its kinetic energy on Sr; and the lowest mode of the waves that double the cell, at q = (0, 1/2, 1/2), is 53 cm⁻¹, with 44% of its kinetic energy on Mn, 41% on Sr and 11% on O. A mode can be low because its atoms are heavy, so these shares needn't show which atom is held most loosely.", "At 600 K its phonons are strongly damped. Heat then also shifts their frequencies, which is left out, and can change the value by a third or more.", "A separate calculation of its harmonic spectrum, by frozen waves, found no imaginary mode at its own wavevectors.", "The remaining notes are on the crystal's structure and ground state.", "Against the structure on which the magnetic orders were first compared, the lowest one's relaxation strains the crystal by up to 2.3% and shifts atoms by up to 0.07 Å."]}, "run_times": {"this_property": ["Drawing of randomly displaced supercells: 2 s on 4 vCPUs (AMD EPYC).", "r²SCAN+U single point, 82 runs (spin-polarised): from 16 s (54 atoms, 6 k-points) to 72 s (72 atoms, 2×2×2 k-mesh) on 16 vCPUs, summing to 48 min.", "PBEsol+U single point, 4 runs (18 atoms, spin-polarised): from 11 s (24 k-points, light settings) to 20 s (36 k-points) on 4 vCPUs (AMD EPYC), summing to 60 s.", "PBEsol+U single point (18 atoms, 200 k-points, spin-polarised): 22 s on 16 vCPUs (AMD EPYC).", "PBEsol+U search for the lowest filling of the orbitals, 2 runs (18 atoms, spin-polarised, light settings): 8 s (9 k-points) and 9 s (15 k-points) on 4 vCPUs (AMD EPYC).", "PBEsol+U relaxation (18 atoms, 36 k-points, spin-polarised, 6 steps): 15 s on 16 vCPUs (AMD EPYC).", "PBEsol+U single point with band energies, 2 runs (18 atoms, 200 k-points, spin-polarised): 19 s (bands at 6 k-points) and 35 s (bands at 88 k-points) on 16 vCPUs (AMD EPYC).", "PBEsol+U DFPT permittivity and Born charges with their ground state (18 atoms, 120 k-points, further k-points of its own for the field's response, spin-polarised): 98 s on 16 vCPUs (AMD EPYC).", "phono3py and FourPhonon, phonon Boltzmann transport with three-phonon scattering and randomly sampled four-phonon processes, after a fit of force constants to given forces (18 atoms, 378 three-phonon q-points): 5.2 min on 16 vCPUs (AMD EPYC).", "Together these used 15 vCPU-hours."]}}